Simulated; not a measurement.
{"formula": "Fe3Co", "space_group": "P-1", "property": "magnetocrystalline anisotropy and orbital moments", "method": {"name": "r²SCAN with spin–orbit coupling, in the projected form, by second variation, summed by tetrahedra, without the spins' canting", "program": "dft", "known_error": "On 20 ferromagnetic metals in our tests, given their measured structures and orders, it had the measured easy direction for 16 and the anisotropy constant within a factor of two for 10, but another order can reverse its sign. r²SCAN has no unique form for spins that can tilt. On 60 random magnets with small cells, in the DFT code but with smearing, older PAW data and coarser k-meshes, the spin–orbit part in its multicollinear form, which we trust less, differed from the projected form's by a median of 21%, and had the other sign for 6."}, "notes": ["The anisotropy field is 2K/M, the magnetic hardness is √(K/μ₀M²), and the bound on the energy product is for a coercivity as large as that field.", "The anisotropy is for 0 K, and includes the dipolar energy. We haven't tested the orbital moments against measurements.", "An element's sites are numbered as they come in the structure.", "The remaining notes are on the crystal's structure and ground state.", "r²SCAN puts the magnetic metals Cr, Fe and Co too low in energy beside many of their compounds, so one that has been made can seem unstable, most of all where that element is among its competing phases.", "r²SCAN can give a metal moments that are too large, or that the real one lacks, and can choose the wrong order."], "caution": "The crystal's structure or ground state is in some doubt; see the notes after the results.", "values": {"anisotropy_constant_MJ_per_m3": 0.17, "anisotropy_energy_meV_per_magnetic_atom": 0.012, "easy_axis": "[−0.14 1 −0.95]", "hard_axis": "[1 0.62 0.29]", "direction_is_clear_of_the_k_point_error": true, "anisotropy_field_T": 0.17, "magnetic_hardness_parameter": 0.19, "bound_on_the_energy_product_kJ_per_m3": 319, "spin_magnetisation_T": 2.5, "orbital_moments_μB": {"spins along [−0.14 1 −0.95]": {"Fe1": 0.051, "Fe2": 0.05, "Fe3": 0.051, "Co": 0.072}, "spins along [−0.18 0.89 1]": {"Fe1": 0.051, "Fe2": 0.049, "Fe3": 0.05, "Co": 0.07}}}, "measured": ["Measured on Fe3Co (phase not stated): saturation magnetisation 2.504 T (298 K)."], "structure": {"cell": {"a": 4.724, "b": 4.719, "c": 4.909, "alpha": 99.88, "beta": 99.96, "gamma": 117.31}, "sites": [["Fe", "2i", 0.0004, 0.2555, 0.1262], ["Fe", "2i", 0.4928, 0.2492, 0.8737], ["Fe", "2i", 0.4974, 0.751, 0.6255], ["Co", "2i", 0.0007, 0.7511, 0.3743]], "relaxed_in": "r²SCAN", "starting_structure": "a calculated one from the Alexandria database"}, "ground_state": {"method": "r²SCAN", "program": "dft", "energy_above_hull_meV_per_atom": 16, "magnetic_order": "ferromagnetic"}, "notes_on_the_results": {"notes": ["Spin–orbit coupling is added to the collinear state by second variation. In r²SCAN the spin moments within atomic spheres are Fe1 2.86, Fe2 2.74, Fe3 2.86, Co 1.96 μB. The magnetic atoms are taken to be those of Fe1, Fe2, Fe3 and Co.", "The easiest direction is [−0.14 1 −0.95]. Spins along [−0.18 0.89 1] cost 0.0123 meV per magnetic atom more, and along [1 0.62 0.29], the hardest, 0.0127. The barrier between the first two is K = 0.172 MJ/m³, to within about 0.018 from the k-points and how they are summed.", "In meV per magnetic atom, the energy along [−0.18 0.89 1] less that along [−0.14 1 −0.95] is made of +0.0120 from spin–orbit coupling in second variation with smearing, +0.0003 from removing the smearing and −0.0001 from the dipolar fields between the atoms (without a sample's shape). Half the change in each element's spin–orbit energy is Fe +0.0080, Co +0.0040. That splits what two elements cause together equally between them, and would add up to the first part if second order were exact.", "Orbital moments are means over a site's atoms, projected on orthogonalised (Löwdin) atomic orbitals, in second variation, and positive where parallel to the atom's spin.", "The dipolar part is summed over the spin density of the run without spin–orbit coupling. It leaves out each atom's field on itself, taking an atom to be all the points that lie nearest to it.", "In its projected form, r²SCAN sees the spin density only along the direction that is being tested, so a tilt of the spins away from that direction has no exchange field. Symmetry lets the spins cant when they lie along some of these directions. The projected form leaves out the energy of that canting, which can exceed the whole anisotropy, and reverse its sign.", "The finest k-mesh has 3,584 points. The directions' energies are summed on it by tetrahedra, which have no smearing but converge more slowly with the k-mesh. The density, the spin and orbital moments and the elements' shares have a Gaussian smearing of 0.1 eV. The PAW data and the cutoff, of 561 eV, are the defaults of the DFT code.", "The remaining notes are on the crystal's structure and ground state.", "Another structure of this formula, one from the Materials Project in space group P4/mmm, lies 10 meV per atom below the crystal."]}, "run_times": {"this_property": ["r²SCAN single point (8 atoms, 448 k-points, spin-polarised): 62 s on 8 vCPUs (Intel Xeon).", "NumPy and SciPy, dipolar sum over the spin density: 4 s on 8 vCPUs (Intel Xeon).", "r²SCAN single point with force-theorem magnetic anisotropy, continued from the converged state (8 atoms, 448 k-points, 3,584-point k-mesh for the non-self-consistent bands, spin-polarised): 16 min on 8 vCPUs (Intel Xeon).", "Together these used 2.3 vCPU-hours."]}}